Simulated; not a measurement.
{"formula": "SbPS4", "space_group": "P-1", "property": "point defect", "of": {"defect": "O on S's site", "site": ["S", "2i", 0.4526, 0.0795, 0.7004]}, "method": {"name": "r²SCAN+rVV10 supercell at one k-point, searched from several starting structures in PBEsol, corrected for its size, and set against HSE06's band edges", "program": "VASP 6.6.1, with our DFT code for the band edges and the permittivity, and pydefect 0.10.1 for the correction", "known_error": "This sort of defect wasn't checked systematically, but donors' levels deeper than 0.1 eV were 0.4 eV from measured ones on average, and anion vacancies' 0.6 eV; formation energies were 0.5 eV off for Schottky and Frenkel pairs, nearly all in halides, and a like calculation of neutral oxygen vacancies was 0.8 eV off."}, "notes": ["An electron that might trap itself beside it wasn't sought. Only the nearest neighbours are listed, so longer bonds may be left out.", "The remaining notes are on the crystal's structure and ground state.", "The gap in r²SCAN+rVV10 is typically 20 to 30% too narrow, by our tests."], "caution": "Some of these results are doubtful; see the notes after them.", "structure": {"cell": {"a": 6.322, "b": 13.014, "c": 22.477, "alpha": 89.91, "beta": 90.07, "gamma": 93.39}, "sites": [["Sb", "2i", 0.085, 0.4965, 0.3203], ["Sb", "2i", 0.1194, 0.773, 0.0878], ["Sb", "2i", 0.1436, 0.9837, 0.342], ["Sb", "2i", 0.3522, 0.9945, 0.8212], ["Sb", "2i", 0.385, 0.2706, 0.5869], ["Sb", "2i", 0.4142, 0.4834, 0.8418], ["P", "2i", 0.066, 0.4323, 0.1751], ["P", "2i", 0.114, 0.7965, 0.4467], ["P", "2i", 0.1411, 0.023, 0.1287], ["P", "2i", 0.3572, 0.9337, 0.6752], ["P", "2i", 0.3999, 0.2946, 0.9451], ["P", "2i", 0.4267, 0.5197, 0.6295], ["S", "2i", 0.0066, 0.5787, 0.1997], ["S", "2i", 0.0317, 0.76, 0.3612], ["S", "2i", 0.0502, 0.9126, 0.1895], ["S", "2i", 0.1194, 0.9032, 0.8997], ["S", "2i", 0.1548, 0.1983, 0.5022], ["S", "2i", 0.1578, 0.9253, 0.6037], ["S", "2i", 0.189, 0.1911, 0.9845], ["S", "2i", 0.2133, 0.6468, 0.8476], ["S", "2i", 0.2424, 0.6308, 0.6615], ["S", "2i", 0.1953, 0.8671, 0.7469], ["S", "2i", 0.2645, 0.4458, 0.5601], ["S", "2i", 0.2671, 0.4364, 0.943], ["S", "2i", 0.211, 0.3665, 0.2474], ["S", "2i", 0.282, 0.938, 0.4431], ["S", "2i", 0.2838, 0.9471, 0.0599], ["S", "2i", 0.2626, 0.424, 0.1036], ["S", "2i", 0.301, 0.6949, 0.4873], ["S", "2i", 0.2962, 0.4068, 0.3998], ["S", "2i", 0.3539, 0.1345, 0.1595], ["S", "2i", 0.3331, 0.7017, 0.0025], ["S", "2i", 0.3852, 0.1469, 0.348], ["S", "2i", 0.4526, 0.0795, 0.7004], ["S", "2i", 0.4726, 0.2599, 0.8594], ["S", "2i", 0.4906, 0.409, 0.6901]], "relaxed_in": "r²SCAN+rVV10", "starting_structure": "a measured one from the Crystallography Open Database"}, "values": {"stable_charges": null, "transition_levels": null, "formation_energy_with_fermi_level_at_valence_band_top_eV": null, "formation_energy_with_fermi_level_in_mid_gap_eV": null}, "ground_state": {"method": "r²SCAN+rVV10", "program": "our DFT code", "energy_above_hull_meV_per_atom": 0, "magnetic_order": "none"}, "notes_on_the_results": {"notes": ["Charges from +2 to −2 were calculated, in a supercell of 144 atoms whose images lie 12.6 Å apart. There, at one mean-value k-point, away from Γ, VASP relaxed 18 defect structures with PBEsol, and then, with r²SCAN+rVV10, the best at each charge that the defect held. A relaxation stops, often at its first step in the second functional, once it is predicted to gain under 4 meV more in the first or 8 meV in the second, and that gain is counted. One that runs out of steps may have up to 50 meV left. The size correction (after Kumagai and Oba) uses a static permittivity of 7 to 22 by axis. Of three sites it is on the one that is lowest at a charge of 0, by 0.00 and 0.01 eV in PBEsol. Its other charges were started only there, and on another site its levels may differ. Of the 24 sites that S has, only three were calculated.", "The band edges are HSE06's, by our DFT code, 2.7 eV apart. Aligned by the mean electrostatic potential, HSE06's valence-band top lies 0.31 eV below r²SCAN+rVV10's, and its conduction-band bottom 0.25 eV above r²SCAN+rVV10's, whose gap is 2.19 eV with the supercell's settings. These values leave out spin–orbit coupling, which narrows the ground state's gap by 0.04 eV. Unless it is said below, a deep level stays put while those edges move, so its depth changes by that edge's shift.", "The defect's levels aren't settled, since at a charge of +2 a run didn't finish or didn't settle.", "The study goes on without counting those runs of the defect, so none of the numbers below is settled. That leaves no calculated state at a charge of +2, though one there may be stable. It may lie far lower, so any formation energy below may be far too high, and any charge beyond those that were calculated is a guess. As the Fermi level rises through the gap, the defect's charge goes from 0 to −2. (0/−2) lies 2.50 eV above the valence-band top and 0.25 eV below the conduction-band bottom. It takes more than one electron at once (negative U), and there the charge −1 lies 0.95 eV higher.", "At a charge of 0, it has 1 P at 1.53 Å, where S had 1 P at 2.04 Å, and lies 0.6 Å off the site. At a charge of −2, it has 2 Sb at 1.99 Å, where S had 1 P at 2.04 Å (of which 1 P is now 3.47 Å away), and lies 0.5 Å off the site, and one P atom has moved 1.4 Å away from the defect's site.", "Formation energy, not settled: 0.35 eV with the Fermi level in mid-gap (0.35 eV at the valence-band top and −0.15 eV at the conduction-band bottom), under the conditions of growth that favour the defect most, with chemical potentials, counted from the elements at 0 K, of −2.64 eV for O and 0.00 eV for S, in equilibrium with solid Sb₂S₃ from the Materials Project and solid Sb₂P₄O₁₃ (structure by analogy). Where the energy is below zero, the defect would form until it had moved the Fermi level.", "At a charge of +2 at least one starting structure didn't settle, or rearranged the whole cell, and is left out. That near the conduction-band bottom, and at so high a charge, (0/−2) may not lie in the gap at all, given the error of the correction for the cell's size.", "These further numbers aren't settled. At a charge of +1 the search for a trapped hole found one that is bound by 0.13 eV, but only 23% of it lies on its leading atom. The distortion that traps the hole costs 0.47 eV, so that its light would peak at 2.15 eV."]}, "run_times": {"this_property": ["Our DFT code, r²SCAN single point, 2 runs (72 atoms): 3 s (6 k-points) and 3 s (24 k-points) on one H100 GPU.", "Our DFT code, r²SCAN single point with band energies, 3 runs (72 atoms, 6 k-points): from 24 s (bands at 14 k-points) to 55 s (bands at 32 k-points) on 16 vCPUs (AMD EPYC), summing to 2.2 min.", "Our DFT code, r²SCAN single point with band energies (72 atoms, 12 k-points, bands at 4 k-points): 4 s on one H100 GPU.", "Our DFT code, HSE06 single point (72 atoms, 4 k-points): 5.5 min on 32 vCPUs (AMD EPYC).", "Our DFT code, r²SCAN DFPT Γ-point phonons, permittivity and Born charges with their ground state (72 atoms, 8 k-points, further k-points of its own for the field's response): 53 min on 16 vCPUs (Intel Xeon).", "pydefect, finite-size charge corrections, 16 runs: 2 to 17 s each on 4 vCPUs, summing to 65 s.", "Its runs, timed or not, include those on the perfect crystal, and any on an element, but not those behind its hull of competing phases."]}}